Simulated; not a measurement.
{"formula": "Cs2Tl2SnBr6", "space_group": "C2/m", "property": "effective masses", "method": {"name": "r²SCAN+rVV10 without spin–orbit coupling or phonons, as the bare bands' conductivity masses, averaged over each edge's carriers at 300 K", "program": "The DFT code and BoltzTraP2 26.3.1", "known_error": "Without spin–orbit coupling, masses in compounds of Tl, Pb, Bi, Po or At can be far off, and in our tests on two lead chalcogenides were about four times the measured ones or more."}, "notes": ["A carrier's mass is the harmonic mean over directions.", "The distance to the next band is the least at one k-point, among the states within 0.1 eV of the edge.", "Spin–orbit coupling on its heavy atoms can change the masses markedly.", "Coordinates of k are in the reciprocal axes of the conventional cell.", "The remaining notes are on the crystal's structure and ground state.", "Without spin–orbit coupling, the gap in r²SCAN+rVV10 of a halide of Tl or Pb is typically about 10% too narrow.", "With spin–orbit coupling a gap in r²SCAN+rVV10 is usually too narrow, so it needn't be nearer the real one than the gap without."], "values": {"electron_mass_mₑ": 0.57, "electron_masses_by_direction_mₑ": {"along b": 0.36, "at 7° from the normal to the ab plane": 0.54, "at 7° from a": 1.6}, "electron_density_of_states_mass_mₑ": 0.67, "effective_density_of_conduction_states_at_300_K_per_cm3": 1.4e+19, "conduction_bottom_at": "zone-boundary point k = (0, 1, 0)", "distance_to_the_next_conduction_band_eV": 0.38, "hole_mass_mₑ": 1.8, "hole_masses_by_direction_mₑ": {"at 4° from [101]": 0.78, "along b": 3.5, "at 9° from [10−1]": 13}, "hole_density_of_states_mass_mₑ": 4.1, "effective_density_of_valence_states_at_300_K_per_cm3": 2.1e+20, "valence_top_at": "near k = (0, 0.67, 0)", "distance_to_the_next_valence_band_eV": 0.68}, "structure": {"cell": {"a": 9.081, "b": 14.183, "c": 7.344, "beta": 112.31}, "sites": [["Cs", "4g", 0, 0.346, 0], ["Tl", "4h", 0, 0.1826, 0.5], ["Sn", "2a", 0, 0, 0], ["Br", "4i", 0.1845, 0, 0.7406], ["Br", "8j", 0.2248, 0.1476, 0.2472]], "relaxed_in": "r²SCAN+rVV10", "starting_structure": "a calculated one from the Alexandria database"}, "ground_state": {"method": "r²SCAN+rVV10", "program": "dft", "energy_above_hull_meV_per_atom": 65, "magnetic_order": "none"}, "run_times": {"this_property": ["r²SCAN+rVV10 single point with band energies, 5 runs (11 atoms, 3×3×3 k-mesh): from 9 s (bands at 42 k-points) to 60 s (bands at 320 k-points) on 16 vCPUs (Intel Xeon), summing to 2.1 min.", "r²SCAN+rVV10 single point with band energies, 2 runs (11 atoms, 3×3×3 k-mesh): 13 s (bands at 1 k-point) and 21 s (bands at 19 k-points) on 4 vCPUs (Intel Xeon).", "BoltzTraP2, band interpolation and Boltzmann transport (11 atoms, 3 bands, 562 irreducible k-points): 16 s on 4 vCPUs (Intel Xeon).", "Together these used 36 vCPU-minutes."]}}